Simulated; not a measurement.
{"formula": "La3Zn3SbSi2O14", "space_group": "P321", "property": "spin–orbit splittings at the band edges", "method": {"name": "r²SCAN with spin–orbit coupling", "program": "dft", "known_error": "In our tests on 11 semiconductors with no atom heavier than tellurium, r²SCAN's split-off energies were typically 5% under the measured ones (in Carrier and Wei, arXiv:cond-mat/0403409), while its gaps are usually too narrow, and its spin splittings have had only one test against measurement (Sakano et al., arXiv:1205.3005)."}, "notes": ["The bands, and so the gap, were made self-consistent with spin–orbit coupling, with no atom moved.", "The remaining notes are on the crystal's structure and ground state.", "The gap in r²SCAN is typically 20 to 30% too narrow, by our tests."], "values": {"r²SCAN_gap_without_the_coupling_eV": 3.99, "r²SCAN_gap_with_the_coupling_eV": 3.99, "valence_top_at": "H", "conduction_bottom_at": "Γ", "valence_spin_splitting_meV": 0, "conduction_spin_splitting_meV": 0, "conduction_spin_splitting_coefficient_α_eV_Å": "under 0.05"}, "structure": {"cell": {"a": 8.27, "c": 5.162}, "sites": [["La", "3e", 0.4244, 0, 0], ["Zn", "3f", 0.7575, 0, 0.5], ["Sb", "1a", 0, 0, 0], ["Si", "2d", "1/3", "2/3", 0.5578], ["O", "2d", "1/3", "2/3", 0.243], ["O", "6g", 0.0876, 0.2271, 0.2176], ["O", "6g", 0.1618, 0.682, 0.691]], "relaxed_in": "r²SCAN", "starting_structure": "a calculated one from the Open Quantum Materials Database"}, "ground_state": {"method": "r²SCAN", "program": "dft", "energy_above_hull_meV_per_atom": 2, "magnetic_order": "none"}, "notes_on_the_results": {"notes": ["Without the coupling, neither edge is a threefold level that lies clear of the other bands, so no split-off energy is given.", "Spins at the valence edge: the band's two branches lie within 1 meV of each other. The edge is a valley away from the k-points at which time reversal makes them meet, so it has no linear coefficient.", "Spins at the conduction edge: the band's two branches lie within 1 meV of each other. Near Γ they have no splitting that is linear in k, or one with a coefficient under 0.05 eV Å."]}, "run_times": {"this_property": ["r²SCAN+SOC single point with band energies (23 atoms, 36 k-points, with a search for the band edges over many further k-points): 70 s on 16 vCPUs (AMD EPYC)."]}}